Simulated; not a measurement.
{"formula": "Cu2CdSiSeS3", "space_group": "Cm", "property": "point defect", "of": {"defect": "Cr on Cu's site"}, "method": {"name": "HSE06 supercell at one k-point, with the atoms held where r²SCAN left them after a search in PBEsol, and corrected for its size", "program": "VASP 6.6.1, with our DFT code for the band gap and the permittivities, and pydefect 0.10.1 for the correction", "known_error": "Twelve levels of V to Ni in five semiconductors, none an oxide or halide, lay 0.2 eV too near the valence band on average and up to 0.75."}, "notes": ["Charges from +3 to −1 were calculated, in a supercell of 48 atoms whose images lie 10.1 Å apart. There, at one mean-value k-point, away from Γ, VASP relaxed 30 defect structures with PBEsol, and then, with r²SCAN, the best at each charge that the defect held. A relaxation stops, often at its first step in the second functional, once it is predicted to gain under 4 meV more in the first or 8 meV in the second, and that gain is counted. One that runs out of steps may have up to 50 meV left. The size correction (after Kumagai and Oba) uses a static permittivity of 9.2 to 10.3 by axis.", "VASP then ran HSE06 on four of the defect's structures and on the perfect cell, with the atoms held. Those are the states that were stable in r²SCAN or might become so, with any other spin that lay lowest in PBEsol but that neither of the two could hold, and the hybrid hasn't tested any other charge. The valence-band top is the perfect cell's highest level, moved by r²SCAN's step from its k-point to the true top, and the gap of 2.1 eV is HSE06's by our DFT code.", "Where Cr has a partly filled d or f shell, its levels are less sure, since its structures and spins come from semilocal functionals, and a hybrid too can misplace such a shell.", "Only the nearest neighbours are listed, so longer bonds may be left out.", "The remaining notes are on the crystal's structure and ground state.", "r²SCAN puts Cu's and Ag's filled d levels too high, so such a compound's gap is typically 0.6 to 1.1 eV too narrow, and can close."], "structure": {"cell": {"a": 7.823, "b": 7.805, "c": 6.473, "beta": 126.49}, "sites": [["Cu", "4b", 0, 0.2357, 0], ["Cd", "2a", 0.4908, 0, 0.4784], ["Si", "2a", 0.9813, 0, 0.4806], ["Se", "2a", 0.3443, 0, 0.7537], ["S", "2a", 0.8945, 0, 0.7394], ["S", "4b", 0.3595, 0.2823, 0.2265]], "relaxed_in": "r²SCAN", "starting_structure": "a calculated one from the Open Quantum Materials Database"}, "values": {"host_band_gap_eV": 2.09, "stable_charges": [1, 0], "transition_levels": [{"charges": "+1/0", "above_valence_band_eV": 0.93, "below_conduction_band_eV": 1.16}]}, "ground_state": {"method": "r²SCAN", "program": "our DFT code", "energy_above_hull_meV_per_atom": 14, "magnetic_order": "none"}, "notes_on_the_results": {"notes": ["As the Fermi level rises through the gap, the defect's charge goes from +1 to 0. (+1/0) lies 0.93 eV above the valence-band top and 1.16 eV below the conduction-band bottom. No negative state was found to be stable in the gap.", "Counting from the valence-band top, the study from r²SCAN's energies, in the same gap, has (+1/0) at 1.03 eV.", "At a charge of +1, with four unpaired electrons and 95% of the atoms' spin on one Cr, it has 3 S at 2.38 to 2.44 Å and 1 Se at 2.51 Å, where Cu had 3 S at 2.30 Å and 1 Se at 2.44 Å. At a charge of 0, with five unpaired electrons and 94% of the atoms' spin on one Cr, it has 3 S at 2.41 Å and 1 Se at 2.56 Å, where Cu had 3 S at 2.30 Å and 1 Se at 2.44 Å.", "In HSE06 some of the charge is in a band at a charge of +3, so that state is left out."]}, "run_times": {"this_property": ["Our DFT code, r²SCAN single point (8 atoms, 60 k-points): 7 s on 4 vCPUs (AMD EPYC 9R45).", "Our DFT code, HSE06 single point with band energies (8 atoms, 100 k-points, bands at 3 k-points): 95 s on 16 vCPUs (AMD EPYC).", "Our DFT code, r²SCAN single point with band energies (8 atoms, 128 k-points, bands at 4 k-points): 14 s on 4 vCPUs (AMD EPYC).", "Our DFT code, r²SCAN DFPT Γ-point phonons, permittivity and Born charges with their ground state (8 atoms, 128 k-points, further k-points of its own for the field's response): 3.9 min on 16 vCPUs (Intel Xeon).", "pydefect, finite-size charge corrections, 33 runs: 1 to 3 s each on 4 vCPUs, summing to 67 s.", "Its runs, timed or not, include those on the perfect crystal, and the semilocal search for the defect's structures."]}}